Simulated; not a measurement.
{"formula": "Na3Sn2ClF6", "space_group": "R-3c", "property": "point defect", "of": {"defect": "interstitial H"}, "method": {"name": "HSE06 supercell at one k-point, with the atoms held where r²SCAN left them after a search in PBEsol, and corrected for its size", "program": "VASP 6.6.1, with our DFT code for the band gap and the permittivities, and pydefect 0.10.1 for the correction"}, "notes": ["Charges from +1 to −1 were calculated, in a supercell of 72 atoms whose images lie 9.9 Å apart. There, at one mean-value k-point, away from Γ, VASP relaxed twelve defect structures with PBEsol, and then, with r²SCAN, the best at each charge that the defect held. A relaxation stops, often at its first step in the second functional, once it is predicted to gain under 4 meV more in the first or 8 meV in the second, and that gain is counted. One that runs out of steps may have up to 50 meV left. The size correction (after Kumagai and Oba) uses a static permittivity of 6.1 to 13.3 by axis.", "Only its likeliest places were calculated, so a lower one may have been missed. Only the nearest neighbours are listed, so longer bonds may be left out.", "The remaining notes are on the crystal's structure and ground state.", "The gap of a halide in r²SCAN is typically 25 to 35% too narrow, by our tests."], "caution": "Some of these results are doubtful; see the notes after them.", "structure": {"cell": {"a": 5.722, "c": 42.993}, "sites": [["Na", "6b", 0, 0, 0], ["Na", "12c", 0, 0, 0.1844], ["Sn", "12c", 0, 0, 0.1081], ["Cl", "6a", 0, 0, 0.25], ["F", "36f", 0.0434, 0.418, 0.3069]], "relaxed_in": "r²SCAN", "starting_structure": "a calculated one from the Materials Cloud three-dimensional crystals database, as copied in the data set Massive Atomic Diversity"}, "values": {"host_band_gap_eV": 4.23, "stable_charges": [1, -1], "transition_levels": [{"charges": "+1/-1", "above_valence_band_eV": 2.64, "below_conduction_band_eV": 1.59}]}, "ground_state": {"method": "r²SCAN", "program": "our DFT code", "energy_above_hull_meV_per_atom": 0, "magnetic_order": "none"}, "notes_on_the_results": {"notes": ["VASP then ran HSE06 on three of the defect's structures and on the perfect cell, with the atoms held. Those are the states that were stable in r²SCAN or might become so, and the hybrid hasn't tested any other charge. The valence-band top is the perfect cell's highest level, moved by r²SCAN's step from its k-point to the true top, and the gap of 4.2 eV is HSE06's by our DFT code. These values leave out spin–orbit coupling, which narrows the ground state's gap by 0.02 eV.", "As the Fermi level rises through the gap, the defect's charge goes from +1 to −1. (+1/−1) lies 2.64 eV above the valence-band top and 1.59 eV below the conduction-band bottom. It takes more than one electron at once (negative U), and there the charge 0 lies 0.58 eV higher.", "Counting from the valence-band top, the study from r²SCAN's energies, in the same gap, has (+1/0) at 2.42 eV; (0/−1) at 2.56 eV. That study's energy at a charge of 0 isn't plain r²SCAN's, whose self-interaction tends to spread a carrier. The trapped electron's energy is taken from its orbital, as calculated in the same structure without that carrier.", "At a charge of +1, it has 1 F at 1.04 Å and 1 Cl at 1.68 Å. At a charge of −1, it has 2 Sn at 2.00 Å.", "With self-interaction taken out, the study in r²SCAN traps an electron 1.81 eV from the conduction-band bottom, at a charge of 0. Methods can differ by half an eV or more on such a carrier, even on one structure.", "HSE06 often makes so wide a gap too narrow, by a few tenths of an eV or, in the widest, by over 2 eV, so levels may lie further from one edge or both than is given, and one just inside the true gap may be missed."], "on_the_method": {"known_error": "This sort of defect wasn't checked systematically, but donors' levels deeper than 0.1 eV were 0.3 eV from measured ones on average, and anion vacancies' 0.5 eV."}}, "run_times": {"this_property": ["Our DFT code, r²SCAN single point (24 atoms, 32 k-points): 11 s on 4 vCPUs (AMD EPYC).", "Our DFT code, HSE06 single point with band energies (24 atoms, 16 k-points, bands at 2 k-points): 75 s on 16 vCPUs (AMD EPYC).", "Our DFT code, r²SCAN single point with band energies (24 atoms, 50 k-points, bands at 4 k-points): 13 s on 4 vCPUs (AMD EPYC).", "Our DFT code, r²SCAN DFPT Γ-point phonons, permittivity and Born charges with their ground state (24 atoms, 32 k-points, further k-points of its own for the field's response): 70 s on 16 vCPUs (AMD EPYC).", "pydefect, finite-size charge corrections, 21 runs: 2 to 5 s each on 4 vCPUs, summing to 65 s.", "Its runs, timed or not, include those on the perfect crystal, and the semilocal search for the defect's structures."]}}